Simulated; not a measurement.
{"formula": "PbTiO3", "space_group": "Pm-3m", "property": "lattice thermal conductivity", "of": {"temperature_K": 300}, "method": {"name": "harmonic phonons by finite displacements in r²SCAN", "program": "Our DFT code for the forces and phonopy 4.13 for the interpolation, with our own scripts for the force constants and sums", "known_error": "In our tests of r²SCAN, 11 of 136 crystals with a measured structure had an imaginary mode, and in 7 crystals whose lowest mode was at 20i to 73i cm⁻¹, VASP's lay within 9 cm⁻¹ of it."}, "notes": ["The vibrations are calculated without spin–orbit coupling, which can shift them with such heavy atoms.", "The remaining notes are on the crystal's structure and ground state.", "A real form can lie above another if it is made at high pressure or temperature. DFT can also misrank two forms, as r²SCAN puts rutile above anatase, and hcp Co above bcc.", "The gap in r²SCAN is typically 20 to 30% too narrow, by our tests."], "caution": "Some of these results are doubtful; see the notes after them.", "values": {"conductivity_W_per_m_K": null}, "structure": {"cell": {"a": 3.935}, "sites": [["Pb", "1a", 0, 0, 0], ["Ti", "1b", 0.5, 0.5, 0.5], ["O", "3c", 0, 0.5, 0.5]], "relaxed_in": "r²SCAN", "starting_structure": "a measured one from the Crystallography Open Database"}, "ground_state": {"method": "r²SCAN", "program": "our DFT code", "energy_above_hull_meV_per_atom": 30, "magnetic_order": "none"}, "notes_on_the_results": {"notes": ["No conductivity was calculated, since the Boltzmann equation needs every phonon to be real.", "There are imaginary modes at 4 of the 6 wavevectors that were calculated. The lowest calculated mode is 171i cm⁻¹ at Γ. It has 79% of its kinetic energy on O and 16% on Ti. O moves furthest. So the crystal would distort at 0 K, unless zero-point motion prevents it. Heat can make such a structure stable, which harmonic phonons can't show.", "The remaining notes are on the crystal's structure and ground state.", "The crystal lies 30 meV per atom above another structure of this formula, a measured one (COD 2107521) in space group P4mm."]}, "run_times": {"this_property": ["Our DFT code, r²SCAN single point, 10 runs: from 5 s (5 atoms, 8×8×8 k-mesh) to 33 s (10 atoms, 256 k-points) on 4 vCPUs (AMD EPYC), summing to 3.3 min.", "Our DFT code, r²SCAN single point, 6 runs (20 atoms, 128 k-points): 12 to 20 s each on 16 vCPUs, summing to 1.8 min.", "Our DFT code, r²SCAN DFPT permittivity and Born charges with their ground state (5 atoms, 256 k-points, 256-point k-mesh for the density and further k-points of its own for the field's response): 6 s on 4 vCPUs (AMD EPYC).", "phonopy, phonon spectrum and thermal properties from given force constants (5 atoms): 2 s on 4 vCPUs (AMD EPYC).", "phonopy, phonon density of states from given force constants (5 atoms): 3 s on 4 vCPUs (AMD EPYC).", "Together these used 42 vCPU-minutes."]}}